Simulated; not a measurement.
{"film": "amorphous In₂O₃", "defect": "two H in an oxygen vacancy", "method": "Plane-wave PAW DFT in VASP 6.6.1, with the potentials In_d, Ga_d_GW, Zn, O and H, at 450 eV, in a periodic amorphous cell of about 72 metal atoms, made self-consistent at the one k-point (¼, ¼, ¼). Each run begins with a rough one in PBEsol, which in a charged cell gives a BRMIX warning, as it starts from neutral atoms. Every run is a single point at a structure that r²SCAN relaxed in our DFT code, in a cell that a learned potential had quenched. A defect's structure is a minimum from a search about one site. It needn't be the lowest there, nor its charge the stable one. The cell has one defect for about 100 O, and a uniform background cancels any charge. Its O are matched to the perfect film's by the least movement, which also names any vacant site, and a distance from the defect is from the nearest of that site and its H. r²SCAN and LAK are meta-GGAs, and HSE06 is a screened hybrid. A quadrupole coupling, as NMR sees it, is C_Q = eQV_zz/h, where V_zz is the largest principal value in size of the electric field gradient at the nucleus, with the atoms at rest and no spin. η is that tensor's asymmetry, from 0 to 1, and near 1 the sign of C_Q means little. Q is 2.85783 for ²H, −25.58 for ¹⁷O, 772 for ¹¹⁵In, 107 for ⁷¹Ga and 122 for ⁶⁷Zn, in mb (Pyykkö, Mol. Phys. 116, 1328, 2018), the last good to 8%. The cores are frozen, so their polarisation is left out. The atoms described are any H, any hydroxyl's O, the nearest metal to any H on metal and, where electrons are trapped, the nearby metal or pair of metals whose spheres gain most s electrons in r²SCAN. Beside an H, those must also match the metals that hold the electrons in our DFT code. If that leaves no O or no metal, the most changed one is added, which is that within 4 Å whose 1s level the defect moves most, up or down. In, Ga and Zn count as bonded to O within 2.65, 2.35 and 2.5 Å, and to H within 2.45, 2.2 and 2.25, and H to O within 1.3.", "film's_making": "The film is modelled by 7 cubic, periodic and stoichiometric cells of 180 atoms, with no surface and no hydrogen of their own. A learned potential cooled each from a melt, at 30 K/ps from 1,900 to 700 K, at no pressure. Most compositions were cooled more slowly, but those like this one then tend to crystallise. 5 more of this film's cells were dropped for beginning to crystallise. r²SCAN relaxed the cells to zero pressure, though a cube keeps a shear stress of about 1 GPa, and aged them: it put a vacancy (neutral, and +2) or a proton at each O, or a hydride beside each metal atom, relaxed, undid that and relaxed again, and kept any form that was over 0.04 eV lower with no O–O or metal–metal bond. A wider search can still find lower ones. A sputtered or ALD film isn't made so, and its structure may differ.", "known_errors": "Against PySCF's r²SCAN with all electrons in 11 small molecules, the gradients at In, Ga and Zn were on average 10 to 12% too small with the usual potentials, and 2 to 4% with semicore ones, which free the next s and p shells. With either they were about 4% too small at O, and 3% too large at H. In four cells of amorphous InGaZnO₄, semicore potentials raised In's by 10%, Ga's by 9% and Zn's by 4%. No value here is corrected for that. In five defects' cells with the usual potentials, a cutoff of 600 eV or four k-points moved an element's in r²SCAN by under 1% on average. No larger cell was tried, and no second code has repeated a film.", "lab_check": "Against seven measured couplings of Zn, Ga and O in crystalline oxides and hydroxides, r²SCAN's median miss was 20%, which misses our bar of 15%, LAK's 20% and HSE06's 18%. r²SCAN's were 20 to 26% too small at three Ga, 43% at the one Zn, and up to 17% too large at three O. With semicore potentials, which we tried afterwards, its median miss was 18%. We found none at In or H, or in a film.", "series": "Quadrupole couplings: pairs of H in oxygen vacancies in amorphous In₂O₃", "cell": {"name": "cell 2, site 152", "atoms_with_no_defect": "In72 O108", "side_Å": 13.55, "film's_density_g/cm³": 6.77}, "charge": "0", "hydrogen_is": "two H on metals", "metals_about_the_vacant_site_in_the_perfect_film": "In4", "atoms_within_4_Å_of_the_defect_or_described_below,_by_their_numbers_in_this_cell,_xyz_in_Å": "the vacant site: -0.31 0.03 -0.19; H 179: 0.00 0.00 0.00; H 180: -0.37 0.51 2.66; In 18: -1.31 1.20 1.31; In 3: 0.25 -1.82 0.16; In 43: -1.11 -0.06 4.54; O 112: -2.57 -0.20 0.47; O 82: 1.45 2.26 2.02; O 138: -0.76 2.05 4.83; O 113: 1.83 -1.53 -1.33; O 124: -2.87 -0.26 3.48; O 83: 0.24 -1.66 4.37; O 109: -0.72 2.86 0.04; In 55: -1.78 -0.70 -2.57; In 42: 1.66 2.53 -0.04; In 56: 0.70 3.23 3.63; O 151: -1.13 -2.41 1.58; O 120: -2.60 2.67 2.19; O 125: 2.10 -1.84 1.45; O 111: -1.18 -2.58 -1.88; O 169: 0.10 -0.20 -3.40; O 91: -2.53 1.18 -2.32; In 11: 2.21 -1.41 3.59; O 142: 1.70 2.07 -2.03; O 115: 3.23 1.18 0.39; In 61: 3.37 -0.84 0.00; In 4: 2.10 0.06 -2.82; In 35: -3.11 -1.68 1.90; O 157: 3.02 0.50 3.95; In 27: -2.45 3.23 4.23; In 33: -4.09 0.35 -0.79; In 0: -2.25 3.15 -1.60", "about_this_form": ["This form is a minimum in r²SCAN, but not in HSE06. Relaxing it in HSE06 in our DFT code led to another structure, with a move of 1.1 Å and a formation energy about 0.4 eV lower. All values here, HSE06's included, are at r²SCAN's structure."], "nuclei": [{"nucleus": "²H of atom 179", "is": "an H on metal", "neighbours_(and_how_many_O_each_metal_has)": "In at 1.84 Å (5 O), In at 2.20 Å (3 O); nearest O at 2.62 and 2.73 Å", "C_Q_MHz": {"r²SCAN": 0.045, "LAK": 0.047, "HSE06": 0.046}, "η": {"r²SCAN": 0.26, "LAK": 0.27, "HSE06": 0.26}}, {"nucleus": "²H of atom 180", "is": "an H on metal", "neighbours_(and_how_many_O_each_metal_has)": "In at 1.78 Å (3 O), In at 2.10 Å (4 O); nearest O at 2.60 and 2.68 Å", "C_Q_MHz": {"r²SCAN": 0.059, "LAK": 0.061, "HSE06": 0.06}, "η": {"r²SCAN": 0.21, "LAK": 0.21, "HSE06": 0.21}}, {"nucleus": "¹⁷O of atom 124", "is": "the most changed O within 4 Å", "neighbours_(and_how_many_O_each_metal_has)": "In at 2.07 Å (4 O), In at 2.13 Å (5 O), In at 2.16 Å (5 O)", "from_the_defect_Å": 2.73, "in_the_perfect_film": "In at 2.15 Å (4 O), In at 2.22 Å (5 O), In at 2.28 Å (5 O), In at 2.34 Å (5 O)", "moved_from_there_Å": 0.41, "in_the_perfect_film_in_r²SCAN": {"C_Q_MHz": 2.7, "η": 0.71}, "C_Q_MHz": {"r²SCAN": 5.52, "LAK": 5.12, "HSE06": 5.79}, "η": {"r²SCAN": 0.39, "LAK": 0.4, "HSE06": 0.39}}, {"nucleus": "¹¹⁵In of atom 3", "is": "the nearest metal to an H on metal", "neighbours": "O at 2.07, 2.19, 2.25, 2.26 and 2.59 Å; H at 1.84 Å; nearest metal In at 3.23 Å", "from_the_defect_Å": 1.84, "in_the_perfect_film": "O at 2.08, 2.12, 2.17, 2.21, 2.22 and 2.51 Å; nearest metal In at 3.18 Å", "moved_from_there_Å": 0.14, "in_the_perfect_film_in_r²SCAN": {"C_Q_MHz": 218, "η": 0.15}, "C_Q_MHz": {"r²SCAN": 333, "LAK": 330, "HSE06": 349}, "η": {"r²SCAN": 0.35, "LAK": 0.34, "HSE06": 0.34}}, {"nucleus": "¹¹⁵In of atom 18", "is": "the nearest metal to an H on metal", "neighbours": "O at 2.06, 2.14 and 2.17 Å; H at 1.78 and 2.20 Å; nearest metal In at 3.35 Å", "from_the_defect_Å": 1.78, "in_the_perfect_film": "O at 2.02, 2.03, 2.11, 2.22 and 2.47 Å; nearest metal In at 3.17 Å", "moved_from_there_Å": 0.55, "in_the_perfect_film_in_r²SCAN": {"C_Q_MHz": -388, "η": 0.69}, "C_Q_MHz": {"r²SCAN": 209, "LAK": 207, "HSE06": 221}, "η": {"r²SCAN": 0.68, "LAK": 0.68, "HSE06": 0.65}}], "other_atoms_within_4_Å": {"columns": "the atom (and its neighbours), its distance from the defect in Å, C_Q in MHz in the perfect film in r²SCAN, the same here in r²SCAN, LAK and HSE06, and η here in r²SCAN", "rows": ["In 43 (4 O and 1 H, was 4 O) 2.10 192 -131 -129 -140 0.28", "O 112 (In3) 2.37 5.49 4.08 3.70 4.33 0.45", "O 82 (In3) 2.60 6.03 5.23 4.91 5.46 0.63", "O 138 (In4) 2.68 -2.62 -2.17 -2.06 -2.30 0.87", "O 113 (In4) 2.73 -2.12 -2.13 -2.00 -2.26 0.71", "O 83 (In4, was In3) 2.83 4.96 3.47 3.17 3.71 0.43", "O 109 (In4) 2.87 -2.21 2.13 1.94 2.26 0.31", "In 55 (5 O) 2.89 203 277 274 292 0.73", "In 42 (5 O) 3.02 267 298 -296 -313 0.99", "In 56 (5 O, was 6 O) 3.08 -238 -217 -215 -230 0.29", "O 151 (In3) 3.09 4.96 5.15 4.72 5.47 0.60", "O 120 (In4) 3.13 1.28 -2.20 -2.12 -2.28 0.90", "O 125 (In4) 3.15 1.51 -1.45 -1.38 -1.53 0.29", "O 111 (In4) 3.23 3.10 2.34 2.25 2.41 0.47", "O 169 (In3) 3.24 5.75 5.71 5.27 6.03 0.57", "O 91 (In4) 3.29 2.88 2.84 2.60 3.04 0.77", "In 11 (5 O) 3.35 158 241 237 254 0.42", "O 142 (In3) 3.37 5.98 6.01 5.48 6.31 0.27", "O 115 (In3) 3.46 6.00 4.31 3.95 4.59 0.34", "In 61 (5 O) 3.48 -201 -148 -146 -156 0.72", "In 4 (6 O) 3.51 -144 -192 -190 -200 0.89", "In 35 (5 O) 3.59 -279 284 281 299 0.23", "O 157 (In3) 3.64 4.46 5.19 4.77 5.48 0.88", "In 27 (5 O) 3.76 265 232 229 244 0.56", "In 33 (6 O) 3.85 176 -142 -142 -148 0.99", "In 0 (6 O) 3.93 -200 -184 -183 -195 0.23"]}, "run_times": ["r²SCAN ground state, with core levels and field gradients, in VASP, 2 runs (180 to 181 atoms): 497 to 587 s each on 16 vCPUs (AMD EPYC, Intel Xeon).", "LAK ground state, with core levels and field gradients, in VASP (181 atoms): 1,089 s on 16 vCPUs (AMD EPYC).", "HSE06 ground state, with core levels and field gradients, in VASP (181 atoms): 3,832 s on 16 vCPUs (AMD EPYC)."]}